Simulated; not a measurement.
{"series": "Ions by the loss of OMe from Al(OMe)2X, in the gas", "what_changes": "the ligand X", "about": "These values are gathered from the members' own records, and the series may have further members that aren't given here. A pair of members is compared in the methods that have both. The methods disagree on it if two put it in opposite orders, each by more than any stated margin, and it's otherwise too close to tell if one is within that margin. Signs are counted likewise. A percentage is null where the mean size is within the margin. Agreement between methods doesn't show that they're right.", "quantities": [{"quantity": "the threshold at 0 K of dissociative attachment, with the electron on what is lost, in eV", "methods_and_checks": ["A threshold is the least energy that an electron has to bring for the parts at rest, with no barrier or resonance calculated, and a negative one means that the step gives out energy. Single points in PySCF, in a triple-zeta basis with diffuse functions (quadruple zeta for CCSD(T)), on ωB97X-D3(BJ) structures, with a shared spin–orbit shift and, unless the value is vertical, zero-point energy. A member may never have been made. Each ion has the lowest form that any start reached. Other isomers weren't searched for, and may lie lower. Thresholds of attachment aren't checked against measurements."], "members": [{"member": "e⁻ + AlH(OMe)2 → AlH(OMe) + OCH3⁻ (X = H)", "ωB97M-V": 3.48, "PBE0-D3(BJ)": 3.24, "r²SCAN-D4": 3.22, "B2GP-PLYP-D3(BJ)": 3.44, "CCSD(T)": 3.46}, {"member": "e⁻ + AlMe(OMe)2 → AlMe(OMe) + OCH3⁻ (X = Me)", "ωB97M-V": 3.49, "PBE0-D3(BJ)": 3.25, "r²SCAN-D4": 3.23, "B2GP-PLYP-D3(BJ)": 3.43, "CCSD(T)": 3.47}, {"member": "e⁻ + Al(OMe)3 → Al(OMe)2 + OCH3⁻ (X = OMe, methoxo)", "ωB97M-V": 3.47, "PBE0-D3(BJ)": 3.21, "r²SCAN-D4": 3.19, "B2GP-PLYP-D3(BJ)": 3.39, "CCSD(T)": 3.43}], "agreement": {"margin": 0.05, "all methods": {"on_each_member's_sign": {"agree": 3, "disagree": 0}, "on_each_pair's_order": {"agree": 0, "disagree": 0, "too_close_to_tell": 3}}, "PBE0-D3(BJ) against ωB97M-V": {"on_each_member's_sign": {"agree": 3, "disagree": 0}, "on_each_pair's_order": {"agree": 0, "disagree": 0, "too_close_to_tell": 3}, "mean_difference": -0.247, "mean_absolute_difference_as_percent_of_the_mean_size": 7.1, "mean_absolute_difference_in_changes_between_members_as_percent_of_their_mean_size": null}, "r²SCAN-D4 against ωB97M-V": {"on_each_member's_sign": {"agree": 3, "disagree": 0}, "on_each_pair's_order": {"agree": 0, "disagree": 0, "too_close_to_tell": 3}, "mean_difference": -0.267, "mean_absolute_difference_as_percent_of_the_mean_size": 7.7, "mean_absolute_difference_in_changes_between_members_as_percent_of_their_mean_size": null}, "B2GP-PLYP-D3(BJ) against ωB97M-V": {"on_each_member's_sign": {"agree": 3, "disagree": 0}, "on_each_pair's_order": {"agree": 0, "disagree": 0, "too_close_to_tell": 3}, "mean_difference": -0.06, "mean_absolute_difference_as_percent_of_the_mean_size": 1.7, "mean_absolute_difference_in_changes_between_members_as_percent_of_their_mean_size": null}, "CCSD(T) against ωB97M-V": {"on_each_member's_sign": {"agree": 3, "disagree": 0}, "on_each_pair's_order": {"agree": 0, "disagree": 0, "too_close_to_tell": 3}, "mean_difference": -0.0267, "mean_absolute_difference_as_percent_of_the_mean_size": 0.8, "mean_absolute_difference_in_changes_between_members_as_percent_of_their_mean_size": null}}}, {"quantity": "the threshold at 0 K of dissociative ionisation, in eV", "methods_and_checks": ["A threshold is the least energy that an electron has to bring for the parts at rest, with no barrier or resonance calculated, and a negative one means that the step gives out energy. Single points in PySCF, in a triple-zeta basis with diffuse functions (quadruple zeta for CCSD(T)), on ωB97X-D3(BJ) structures, with a shared spin–orbit shift and, unless the value is vertical, zero-point energy. A member may never have been made. Each ion has the lowest form that any start reached. Other isomers weren't searched for, and may lie lower. The check that follows covers only the members that are marked as within it. On 16 measured thresholds of dissociative ionisation (of halomethanes, three hydrides and three carbonyls), ωB97M-V is off by a mean of 0.25 eV (2.1%), which passes the limit of 3% that was set beforehand, as do its trends."], "members": [{"member": "e⁻ + AlH(OMe)2 → AlH(OMe)⁺ + OCH3 + 2 e⁻ (X = H)", "ωB97M-V": 11.65, "PBE0-D3(BJ)": 11.57, "r²SCAN-D4": 11.61, "B2GP-PLYP-D3(BJ)": 11.71, "CCSD(T)": 11.8}, {"member": "e⁻ + AlMe(OMe)2 → AlMe(OMe)⁺ + OCH3 + 2 e⁻ (X = Me)", "ωB97M-V": 11.2, "PBE0-D3(BJ)": 11.1, "r²SCAN-D4": 11.15, "B2GP-PLYP-D3(BJ)": 11.25, "CCSD(T)": 11.39}, {"member": "e⁻ + Al(OMe)3 → Al(OMe)2⁺ + OCH3 + 2 e⁻ (X = OMe, methoxo)", "ωB97M-V": 11.64, "PBE0-D3(BJ)": 11.54, "r²SCAN-D4": 11.56, "B2GP-PLYP-D3(BJ)": 11.65, "CCSD(T)": 11.77}], "agreement": {"margin": 0.05, "all methods": {"on_each_member's_sign": {"agree": 3, "disagree": 0}, "on_each_pair's_order": {"agree": 2, "disagree": 0, "too_close_to_tell": 1}}, "PBE0-D3(BJ) against ωB97M-V": {"on_each_member's_sign": {"agree": 3, "disagree": 0}, "on_each_pair's_order": {"agree": 2, "disagree": 0, "too_close_to_tell": 1}, "mean_difference": -0.0933, "mean_absolute_difference_as_percent_of_the_mean_size": 0.8, "mean_absolute_difference_in_changes_between_members_as_percent_of_their_mean_size": 4.4}, "r²SCAN-D4 against ωB97M-V": {"on_each_member's_sign": {"agree": 3, "disagree": 0}, "on_each_pair's_order": {"agree": 2, "disagree": 0, "too_close_to_tell": 1}, "mean_difference": -0.0567, "mean_absolute_difference_as_percent_of_the_mean_size": 0.5, "mean_absolute_difference_in_changes_between_members_as_percent_of_their_mean_size": 8.9}, "B2GP-PLYP-D3(BJ) against ωB97M-V": {"on_each_member's_sign": {"agree": 3, "disagree": 0}, "on_each_pair's_order": {"agree": 2, "disagree": 0, "too_close_to_tell": 1}, "mean_difference": 0.04, "mean_absolute_difference_as_percent_of_the_mean_size": 0.3, "mean_absolute_difference_in_changes_between_members_as_percent_of_their_mean_size": 11.1}, "CCSD(T) against ωB97M-V": {"on_each_member's_sign": {"agree": 3, "disagree": 0}, "on_each_pair's_order": {"agree": 2, "disagree": 0, "too_close_to_tell": 1}, "mean_difference": 0.157, "mean_absolute_difference_as_percent_of_the_mean_size": 1.4, "mean_absolute_difference_in_changes_between_members_as_percent_of_their_mean_size": 13.3}}}, {"quantity": "the threshold at 0 K of dissociative attachment, with the electron on what remains, in eV", "methods_and_checks": ["A threshold is the least energy that an electron has to bring for the parts at rest, with no barrier or resonance calculated, and a negative one means that the step gives out energy. Single points in PySCF, in a triple-zeta basis with diffuse functions (quadruple zeta for CCSD(T)), on ωB97X-D3(BJ) structures, with a shared spin–orbit shift and, unless the value is vertical, zero-point energy. A member may never have been made. Each ion has the lowest form that any start reached. Other isomers weren't searched for, and may lie lower. Thresholds of attachment aren't checked against measurements."], "members": [{"member": "e⁻ + AlH(OMe)2 → AlH(OMe)⁻ + OCH3 (X = H)", "ωB97M-V": 3.74, "PBE0-D3(BJ)": 3.55, "r²SCAN-D4": 3.63, "B2GP-PLYP-D3(BJ)": 3.93, "CCSD(T)": 3.82}, {"member": "e⁻ + AlMe(OMe)2 → AlMe(OMe)⁻ + OCH3 (X = Me)", "ωB97M-V": 3.8, "PBE0-D3(BJ)": 3.62, "r²SCAN-D4": 3.69, "B2GP-PLYP-D3(BJ)": 3.93, "CCSD(T)": 3.84}, {"member": "e⁻ + Al(OMe)3 → Al(OMe)2⁻ + OCH3 (X = OMe, methoxo)", "ωB97M-V": 3.34, "PBE0-D3(BJ)": 3.18, "r²SCAN-D4": 3.25, "B2GP-PLYP-D3(BJ)": 3.52, "CCSD(T)": 3.45}], "agreement": {"margin": 0.05, "all methods": {"on_each_member's_sign": {"agree": 3, "disagree": 0}, "on_each_pair's_order": {"agree": 2, "disagree": 0, "too_close_to_tell": 1}}, "PBE0-D3(BJ) against ωB97M-V": {"on_each_member's_sign": {"agree": 3, "disagree": 0}, "on_each_pair's_order": {"agree": 3, "disagree": 0}, "mean_difference": -0.177, "mean_absolute_difference_as_percent_of_the_mean_size": 4.9, "mean_absolute_difference_in_changes_between_members_as_percent_of_their_mean_size": 6.5}, "r²SCAN-D4 against ωB97M-V": {"on_each_member's_sign": {"agree": 3, "disagree": 0}, "on_each_pair's_order": {"agree": 3, "disagree": 0}, "mean_difference": -0.103, "mean_absolute_difference_as_percent_of_the_mean_size": 2.8, "mean_absolute_difference_in_changes_between_members_as_percent_of_their_mean_size": 4.3}, "B2GP-PLYP-D3(BJ) against ωB97M-V": {"on_each_member's_sign": {"agree": 3, "disagree": 0}, "on_each_pair's_order": {"agree": 2, "disagree": 0, "too_close_to_tell": 1}, "mean_difference": 0.167, "mean_absolute_difference_as_percent_of_the_mean_size": 4.6, "mean_absolute_difference_in_changes_between_members_as_percent_of_their_mean_size": 13.0}, "CCSD(T) against ωB97M-V": {"on_each_member's_sign": {"agree": 3, "disagree": 0}, "on_each_pair's_order": {"agree": 2, "disagree": 0, "too_close_to_tell": 1}, "mean_difference": 0.0767, "mean_absolute_difference_as_percent_of_the_mean_size": 2.1, "mean_absolute_difference_in_changes_between_members_as_percent_of_their_mean_size": 15.2}}}]}